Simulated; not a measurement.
{"subject": "Segregation of Ta in place of Ru to the Σ3 (111)[1-10] symmetric tilt boundary of RuAl (CsCl type)", "series": ["Guests in place of Ru at the Σ3 (111)[1-10] symmetric tilt boundary of RuAl (CsCl type), in which the guest changes", "Ta in place of Ru at the grain boundaries of RuAl (CsCl type), in which the boundary changes"], "method": "Plane-wave PAW r²SCAN in our DFT code, at a cutoff of 450 eV, with no spin–orbit coupling, zero-point energy or entropy. The periodic cell has 112 sites and one guest for every 0.62 nm² of the boundary, 8.4 Å from its images. Its size is fixed, and its second boundary, whose atoms are held, is 12.5 Å away. The learned potential PET-MAD proposed forms at the boundary from 24 starts. r²SCAN relaxed 2 of those forms, mostly the likeliest to be lowest. The perfect crystal, in a cell of 128 sites, was searched likewise. Throughout, the perfect crystal included, the guest replaces one Ru atom. It may prefer another sort of site, which isn't compared here. A guest beside a vacancy wasn't tried, and a large one may lie lower there. Relaxations ran to 0.015 eV/Å, looser than the program's default, on 6 k-points with a Gaussian smearing of 0.25 eV. Each energy is a single point on 39 k-points, at a smearing of 0.15 eV, with a search for lower electronic states, extrapolated to no smearing. In those the program solves a few k-points and interpolates to the rest, which isn't its default, and the search's trials take a coarser mesh. The other cells' meshes are about as dense. The other methods are such single points on r²SCAN's lowest structures, scaled to their own volume of RuAl: PBEsol (360 eV, lengths × 0.9975) and RPBE (360 eV, lengths × 1.0131). Neighbours are an element's atoms up to 1.25 times as far as its nearest. A segregation energy is a form's energy less that of the guest's lowest form in the perfect crystal, so a negative one means that the boundary binds it. Whether the guest would dissolve or precipitate isn't tested.", "known_errors": "In our tests on 6 cases in conducting compounds, twice the area moved the lowest segregation energy by 0.03 eV on average (3% of the mean size, and at most 0.05 eV), and the change in the work of separation by 0.02 eV on average (2% of the mean size, and at most 0.03 eV). Harder searches on other potentials found a form over 0.05 eV lower, in the bulk or at the boundary, in 1 of 20 random cases, and on the faces in 1 of 20. The wider cells were of NiAl, RuAl and TiN, the searches were in those, ZrN and TaN, and neither had a silicide or an antisite.", "lab_check": "Too few measurements could be compared to pass or fail our segregation energies in conducting compounds. Against the only one, a loosely measured free energy in NiAl, r²SCAN bound the guest too strongly, by 438% of the measured size.", "clean_boundary": {"method": "r²SCAN", "crystal": "CsCl type", "sigma": 3, "disorientation_deg": 60.0, "energy_J_m2": 1.557, "excess_volume_A": 0.43, "work_of_separation_J_m2": 4.41, "roomiest_hole_radius_A": 2.08, "roomiest_hole_radius_in_the_bulk_A": 1.67, "repeat_in_coincidence_cells": 1, "found_by": "A search of 1,140 trials on interatomic potentials, ranked by the learned PET-MAD, varied the grains' slide, the boundary's number of atoms and its repeat, at the crystal's composition. r²SCAN relaxed the lowest candidates, and this is the lowest of those that ended soundly, or the simplest that ties with it."}, "in_the_perfect_crystal": [{"form": "in place of Ru", "r²SCAN": {"site_without_the_guest": {"neighbours": "8 Al at a mean 2.58 Å and 6 Ru at a mean 2.98 Å", "Voronoi_volume_A3": 13.3}, "guest_to_neighbours_A": {"Al": [2.77, 2.77, 2.77, 2.77, 2.77, 2.77, 2.77, 2.77], "Ru": [2.81, 2.82, 2.83, 2.83, 2.83, 2.83]}, "guest_Voronoi_volume_A3": 14.6, "largest_move_of_the_host_A": 0.19, "guest_Bader_charge_e": 0.81, "guest_Hirshfeld_moment_muB": 0.0}, "PBEsol": {"guest_Hirshfeld_moment_muB": 0.0}, "RPBE": {"guest_Hirshfeld_moment_muB": 0.0}}], "at_the_boundary": [{"form": "in place of Ru, 1.2 Å from the plane", "such_places_per_nm2": 12.98, "r²SCAN": {"site_without_the_guest": {"neighbours": "4 Ru at a mean 2.70 Å and 7 Al at a mean 2.63 Å", "Voronoi_volume_A3": 13.6}, "guest_to_neighbours_A": {"Ru": [2.39, 2.61, 2.62, 2.62], "Al": [2.65, 2.72, 2.73, 2.73, 2.84, 2.84, 2.84]}, "guest_Voronoi_volume_A3": 14.5, "largest_move_of_the_host_A": 0.19, "guest_Bader_charge_e": 0.78, "guest_Hirshfeld_moment_muB": 0.0, "segregation_energy_eV": -0.45}, "PBEsol": {"guest_Hirshfeld_moment_muB": 0.0}, "RPBE": {"guest_Hirshfeld_moment_muB": 0.0}}, {"form": "in place of Ru, 2.6 Å from the plane", "such_places_per_nm2": 12.98, "r²SCAN": {"site_without_the_guest": {"neighbours": "8 Al at a mean 2.62 Å and 6 Ru at a mean 2.96 Å", "Voronoi_volume_A3": 13.5}, "guest_to_neighbours_A": {"Ru": [2.64, 2.64, 2.64, 3.06, 3.07, 3.07], "Al": [2.69, 2.69, 2.69, 2.77, 2.84, 2.84, 2.84, 2.93]}, "guest_Voronoi_volume_A3": 14.6, "largest_move_of_the_host_A": 0.25, "guest_Bader_charge_e": 0.75, "guest_Hirshfeld_moment_muB": 0.0, "segregation_energy_eV": -0.34}}], "lowest_form": {"segregation_energy_eV": {"r²SCAN": -0.45, "PBEsol": -0.51, "RPBE": -0.48}, "agreement": "The methods agree on the sign. In r²SCAN, PBEsol and RPBE the boundary binds the guest. They span 0.06 eV, or 12% of the largest.", "second_code": "On the same structures and the relaxations' k-points, VASP's r²SCAN differs from our DFT code's by -0.012 eV, or 2.7% of the value."}, "cohesion": {"method": "The cell is parted at a weak cut, though not the weakest, by 13 Å of vacuum, with a dipole correction, and relaxed. The change in the work of separation is the guest's energy on the faces less that in its lowest form at the boundary (Rice and Wang's measure), so a positive one strengthens it and a negative one embrittles it. This is ideal brittle parting, with no plasticity, and it matters only as far as the guest gathers there. r²SCAN relaxed 2 of the potential's forms on the faces.", "lab_check": "Too few measurements could be compared to pass or fail our changes to cohesion in conducting compounds. r²SCAN had the right sign for 0 of 2 guests that mechanical tests find to strengthen NiAl's boundaries, or for 2 of 2 with the guest left where the cut finds it. No other compound was checked.", "doubts": ["Some of these results are doubtful; see the notes after them."], "with_the_guest_in_its_lowest_form_on_or_just_under_either_face": {"form": "in place of Ru, 1.1 Å beneath the outermost plane of a face that ends in Ru", "r²SCAN": {"site_without_the_guest": {"neighbours": "7 Al at a mean 2.61 Å and 6 Ru at a mean 2.94 Å", "Voronoi_volume_A3": 15.0}, "guest_to_neighbours_A": {"Ru": [2.49, 2.49, 2.5], "Al": [2.7, 2.7, 2.7, 2.85, 2.85, 2.85, 3.01]}, "guest_Voronoi_volume_A3": 15.5, "largest_move_of_the_host_A": 0.25, "guest_Bader_charge_e": 0.97, "guest_Hirshfeld_moment_muB": 0.11, "change_in_work_function_eV": -0.02, "segregation_energy_eV": -1.2}, "PBEsol": {"guest_Hirshfeld_moment_muB": 0.0}, "RPBE": {"guest_Hirshfeld_moment_muB": 0.0}, "change_in_work_of_separation_eV_per_guest": {"r²SCAN": -0.75, "PBEsol": -1.49, "RPBE": -1.2}, "at_this_coverage": {"r²SCAN": {"J_m2": -0.19, "percent_of_the_clean_work": -4.4}}, "agreement": "The methods agree on the sign. In r²SCAN, PBEsol and RPBE it lowers the work of this parting, which may not be the easiest. They span 0.74 eV, or 50% of the largest."}, "with_the_guest_left_where_that_cut_finds_it": {"form": "in place of Ru, in the outermost plane of a face that ends in Ru", "r²SCAN": {"site_without_the_guest": {"neighbours": "4 Al at a mean 2.52 Å and 3 Ru at a mean 2.81 Å"}, "guest_to_neighbours_A": {"Ru": [2.51, 2.52, 2.53], "Al": [2.62, 2.74, 2.74, 2.74]}, "largest_move_of_the_host_A": 0.28, "guest_Bader_charge_e": 0.72, "guest_Hirshfeld_moment_muB": 0.17, "change_in_work_function_eV": -0.21, "segregation_energy_eV": -0.62}, "PBEsol": {"guest_Hirshfeld_moment_muB": 0.0}, "RPBE": {"guest_Hirshfeld_moment_muB": 0.06}, "change_in_work_of_separation_eV_per_guest": {"r²SCAN": -0.18, "PBEsol": -0.8, "RPBE": -0.47}, "at_this_coverage": {"r²SCAN": {"J_m2": -0.05, "percent_of_the_clean_work": -1.1}}, "agreement": "The methods agree on the sign. In r²SCAN, PBEsol and RPBE it lowers the work of this parting, which isn't the easiest. They span 0.62 eV, or 78% of the largest."}, "notes_on_the_results": {"doubts": ["In r²SCAN, PBEsol and RPBE, on the faces, the cell without the guest is magnetic, and the guest can change its moments.", "So its faces are metastable, and the value of a guest that disturbs them is unsure by up to about 0.8 eV."]}}, "structure": {"about": "The lowest form at the boundary, relaxed in r²SCAN, in Å, from the guest outwards. The boundary is normal to z.", "cell": [[8.437, 0.0, 0.0], [4.219, 7.307, 0.0], [0.0, 0.0, 24.968]], "atoms": "Ta 0.00 0.00 0.00; Ru 0.00 0.00 2.39; Ru 1.99 -1.15 -1.25; Ru -1.99 -1.15 -1.25; Ru 0.00 2.30 -1.26; Al 0.00 0.00 -2.65; Al 0.00 -2.61 -0.77; Al 2.26 1.31 -0.77; Al -2.26 1.31 -0.77; Al -2.16 -1.25 1.36; Al 2.16 -1.25 1.36; Al 0.00 2.50 1.35; Al 2.08 1.20 3.20; Al -2.08 1.20 3.20; Al 0.00 -2.40 3.20; Ru 0.00 -2.43 -3.26; Ru 2.10 1.21 -3.27; Ru -2.10 1.21 -3.27; Ru -2.13 -3.64 0.12; Ru -4.22 -0.03 0.11; Ru 0.00 2.46 3.91; Ru 2.13 -1.23 3.91; Ru -2.13 -1.23 3.91; Al 0.00 2.43 -4.14; Al 2.11 -1.22 -4.14; Al -2.11 -1.22 -4.14; Ru 4.22 0.03 2.45; Ru 2.13 3.64 2.45; Al 2.11 -3.65 -2.50; Al 4.22 0.00 -2.50; Al -2.11 -3.65 -2.50; Al -4.22 -2.44 -0.68; Al 0.00 0.00 4.99; Al 4.22 2.44 1.15; Ru 0.00 0.00 -5.06; Ru 4.22 2.44 -1.54; Ru -4.22 -2.43 -3.20; Al -4.22 -2.43 3.24; Ru 4.22 2.44 3.82; Ru 2.11 1.22 5.74; Ru -2.11 1.22 5.74; Ru 0.00 -2.43 5.74; Al 2.12 1.22 -5.89; Al -2.12 1.22 -5.89; Al 0.00 -2.45 -5.89; Al 4.22 2.44 -4.17; Ru -4.22 -0.01 -5.00; Ru -2.12 -3.65 -5.00; Al 4.22 0.00 5.02; Al -2.11 -3.65 5.02; Al 2.11 -3.65 5.02; Al 2.11 -1.22 6.62; Al 0.00 2.43 6.62; Al -2.11 -1.22 6.62; Ru 0.00 2.43 -6.76; Ru 2.11 -1.22 -6.76; Ru -2.11 -1.22 -6.76; Ru -6.30 -3.64 0.12; Ru 0.00 0.00 7.49; Al 0.00 0.00 -7.52; Ru -4.22 -2.44 5.78; Al -4.22 -2.44 -5.89; Ru 6.30 3.64 2.45; Al 4.22 2.44 6.60; Ru 4.22 2.43 -6.76; Al -2.11 3.65 -7.49; Al 2.11 3.65 -7.49; Al -4.22 0.00 -7.49; Ru 4.22 0.00 7.50; Ru 2.11 3.65 7.50; Al 2.11 1.22 8.37; Al -2.11 1.22 8.37; Al 0.00 -2.44 8.37; Ru -6.32 -3.65 -5.00; Ru 2.11 1.22 -8.64; Ru -2.11 1.22 -8.64; Ru 0.00 -2.44 -8.64; Ru 0.00 2.43 9.24; Ru 2.11 -1.22 9.24; Ru -2.11 -1.22 9.24; Al 0.00 2.43 -9.29; Al 2.11 -1.22 -9.29; Al -2.11 -1.22 -9.29; Al -4.22 -2.44 8.38; Ru -4.22 -2.44 -8.64; Al 0.00 0.00 9.98; Ru 0.00 0.00 -10.08; Ru 4.22 2.43 9.24; Ru 6.32 3.65 7.50; Al 4.22 2.43 -9.29; Al 2.11 3.65 9.98; Al -2.11 3.65 9.98; Al -4.22 0.00 9.98; Ru 2.11 3.65 -10.08; Ru -2.11 3.65 -10.08; Ru -4.22 0.00 -10.08; Ru -2.11 1.22 11.11; Ru 2.11 1.22 11.11; Ru 0.00 -2.44 11.11; Al 2.11 1.22 -11.24; Al -2.11 1.22 -11.24; Al 0.00 -2.44 -11.24; Al 0.00 2.43 11.77; Al 2.11 -1.22 11.77; Al -2.11 -1.22 11.77; Ru -4.22 -2.44 11.11; Al -4.22 -2.44 -11.24; Ru 0.00 0.00 -12.40; Al 4.22 2.43 11.77; Ru 2.11 3.65 -12.40; Ru -2.11 3.65 -12.40; Ru -4.22 0.00 -12.40"}, "run_times": ["relaxations with the learned potential PET-MAD, which propose the guest's sites, 3 runs (112 to 128 atoms): 50 to 132 s each on 16 vCPUs (AMD EPYC, Intel Xeon).", "r²SCAN relaxation in our DFT code, 10 runs (112 to 128 atoms): 88 to 3,354 s each on 8 vCPUs (AMD EPYC, Intel Xeon).", "r²SCAN single point, with a search for lower electronic states, in our DFT code (128 atoms): 162 s on 16 vCPUs (AMD EPYC).", "r²SCAN single point, with a search for lower electronic states, in our DFT code, 2 runs (112 to 128 atoms): 36 to 79 s each on one H200.", "PBEsol stresses of the perfect crystal, for its lattice, in our DFT code (2 atoms): 5 s on 16 vCPUs (AMD EPYC).", "PBEsol single point, with a search for lower electronic states, in our DFT code, 3 runs (112 to 128 atoms): 17 to 33 s each on one H200.", "RPBE stresses of the perfect crystal, for its lattice, in our DFT code (2 atoms): 5 s on 16 vCPUs (AMD EPYC).", "RPBE single point, with a search for lower electronic states, in our DFT code, 2 runs (112 to 128 atoms): 21 to 56 s each on one H200.", "RPBE single point, with a search for lower electronic states, in our DFT code, 3 runs (112 to 128 atoms): 21 to 31 s each on one H100.", "r²SCAN single point, with a search for lower electronic states, in our DFT code, 3 runs (112 atoms): 770 to 1,471 s each on 8 vCPUs (AMD EPYC, Intel Xeon).", "PBEsol single point, with a search for lower electronic states, in our DFT code, 2 runs (112 atoms): 312 to 358 s each on 8 vCPUs (AMD EPYC).", "RPBE single point, with a search for lower electronic states, in our DFT code, 2 runs (112 atoms): 329 to 357 s each on 8 vCPUs (AMD EPYC).", "r²SCAN single point, with a search for lower electronic states, in our DFT code, 2 runs (112 atoms): 78 to 96 s each on one H100.", "PBEsol single point, with a search for lower electronic states, in our DFT code, 2 runs (112 atoms): 25 to 34 s each on one H100."]}